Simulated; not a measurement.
{"formula": "FrRb3I4", "space_group": "Cmmm", "property": "band gap", "method": {"name": "HSE06, without phonons or spin–orbit coupling, but for the values that name the coupling", "program": "dft"}, "notes": ["The change that spin–orbit coupling makes to the gap is from HSE06 made self-consistent with it.", "The remaining notes are on the crystal's structure and ground state.", "Nearly all the compounds of Fr from which the hull is built are copies of like elements' compounds, so a missing competing phase is likelier than usual."], "structure": {"cell": {"a": 10.558, "b": 14.886, "c": 5.246}, "sites": [["Fr", "2a", 0, 0, 0], ["Rb", "2b", 0.5, 0, 0], ["Rb", "4f", 0.25, 0.25, 0.5], ["I", "4h", 0.2643, 0, 0.5], ["I", "4i", 0, 0.257, 0]], "relaxed_in": "r²SCAN+rVV10", "starting_structure": "a guess, made by putting other elements into another crystal's structure, with its cell estimated from like compounds, by learned potentials and a fit to DFT's volumes"}, "values": {"band_gap_eV": 4.77, "gap_type": "direct", "valence_top_at": "Γ", "conduction_bottom_at": "Γ", "least_direct_gap_eV": 4.77, "band_gap_with_spin_orbit_eV": 4.41, "least_direct_gap_with_spin_orbit_eV": 4.41}, "ground_state": {"method": "r²SCAN+rVV10", "program": "dft", "energy_above_hull_meV_per_atom": 21, "band_gap_eV": 4.26, "band_gap_with_spin_orbit_eV": 3.93, "magnetic_order": "none"}, "notes_on_the_results": {"on_the_method": {"known_error": "In our tests on ten ionic halides to which it gave 4 to 6 eV, HSE06 was 1.1 to 2.6 eV narrower than the measured band gap."}}, "run_times": {"this_property": ["HSE06 single point with band energies (8 atoms, 12 k-points, bands at 4 k-points): 16 s on 16 vCPUs (Intel Xeon).", "HSE06 single point (8 atoms, 12 k-points): 10 s on 16 vCPUs (Intel Xeon).", "HSE06+SOC single point (8 atoms, 12 k-points): 2.0 min on 32 vCPUs (Intel Xeon).", "Together these used 73 vCPU-minutes."]}}